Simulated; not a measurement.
{"material": "amorphous Al₀.₉Mg₀.₁O₀.₈₈N₀.₃₈ on GaN", "family": "amorphous insulators on GaN and silicon carbide", "design": {"channel": "GaN", "host": "Al", "guest": "Mg", "share": 0.1, "nitrogen": 0.3}, "what": "one cell of amorphous Al₀.₉Mg₀.₁O₀.₈₈N₀.₃₈", "formula": "Al52Mg6N22O51", "method": "Quenched from the melt with the learned potential PET-MAD, which also gave the vibrations, and relaxed with its cell in r²SCAN (our DFT code). The gap with vibrations is from one snapshot, so its difference from the gap at rest is noisy. A gap is at Γ. It passes over one filled level for every 20 anions, and up to as many empty ones that are spread over fewer than ten atoms. The optical permittivity is from r²SCAN in VASP.", "check_against_measurements": {"summary": "Barriers for holes were compared with 18 photoemission values from three groups, mostly of simple oxides on GaN. A change of insulator within one group's values was 0.63 eV off, against 1.03 eV for predicting no change, but among the metal oxides alone it was hardly better than predicting no change. Barriers for electrons failed the same check (1.6 eV off, no better than no change), and oxynitrides, the interface's own dipole and the other properties are unchecked.", "properties": {"barrier for holes": {"bar": "missed, with an error in a change of 0.63 eV, where 0.5 was allowed and predicting no change gives 1.03", "least_change_taken_as_resolved": "0.65 eV"}}, "failed": {"barrier for electrons": "an error in a change of 1.63 eV, against a bar of 0.50 and 1.60 for predicting no change"}}, "known_limit": "Against 12 measured cases on GaN and SiC, ten of this method's conduction edges were within about 0.8 eV, as often high as low. MgO's was about 3 eV too low, and that of an oxide of Al and Ti 1.5 eV too high. So a change in the barrier for electrons between insulators was no better than predicting none.", "caveats": ["By our own rule, a cell is partly crystallised if its cations' strongest Bragg peak is over half a perfect crystal's. Glassy ones have 0.15 to 0.4 of it, and some lie between.", "The hybrid's gaps of these glasses can miss those of real films by about 2 eV either way. Silica's is 9.9 eV against a measured 8.9 (Afanas'ev and Stesmans, 2000), and MgO's barriers on GaN are 2.3 eV for holes and 0.1 for electrons, against a measured 1.2 and 2.8 (Supardan and colleagues, 2019)."], "quench_ps": 13.8, "partly_crystallised": false, "gap_ev": {"r2scan": 3.152, "hse06": 3.978, "dielectric_dependent_pbe0": 5.311, "dielectric_dependent_pbe0_with_vibrations": 5.095}, "cations": {"Al": {"anions_around": 4.115, "median_bond_angstrom": 1.829}, "Mg": {"anions_around": 4.5, "median_bond_angstrom": 2.069}}, "largest_force_left_ev_angstrom": 0.044, "structure_from_learned_potential": {"lattice_angstrom": [[11.605, 0.0, 0.0], [0.0, 11.605, 0.0], [0.0, 0.0, 11.605]], "sites_fractional": [["O", 0.3767, 0.0858, 0.0872], ["Mg", 0.7958, 0.8895, 0.1136], ["O", 0.7933, 0.2114, 0.8543], ["O", 0.7485, 0.3048, 0.096], ["Al", 0.5041, 0.2366, 0.8178], ["N", 0.604, 0.281, 0.6952], ["Al", 0.9976, 0.0944, 0.1278], ["N", 0.2874, 0.9274, 0.6673], ["Al", 0.3343, 0.1834, 0.1988], ["O", 0.3158, 0.7269, 0.8182], ["N", 0.0922, 0.2523, 0.9058], ["Al", 0.7759, 0.2774, 0.6814], ["O", 0.3384, 0.155, 0.5689], ["N", 0.3041, 0.7587, 0.4162], ["Al", 0.7371, 0.4442, 0.1562], ["Al", 0.0485, 0.3439, 0.2629], ["N", 0.9613, 0.0502, 0.817], ["O", 0.0092, 0.062, 0.2801], ["O", 0.0045, 0.2647, 0.1383], ["Al", 0.7402, 0.1596, 0.1626], ["O", 0.9868, 0.4878, 0.269], ["Al", 0.3595, 0.8339, 0.5499], ["N", 0.3404, 0.2916, 0.7973], ["Al", 0.3283, 0.4308, 0.2565], ["O", 0.3718, 0.1385, 0.3314], ["O", 0.8331, 0.5612, 0.114], ["Al", 0.8268, 0.2792, 0.3732], ["Al", 0.228, 0.1931, 0.8652], ["Al", 0.3299, 0.6303, 0.043], ["O", 0.5894, 0.4605, 0.1575], ["O", 0.0664, 0.5035, 0.7811], ["Al", 0.5554, 0.6314, 0.9075], ["O", 0.9409, 0.6335, 0.6464], ["Al", 0.233, 0.0195, 0.0749], ["Al", 0.8598, 0.5114, 0.3535], ["Al", 0.2717, 0.2655, 0.6506], ["O", 0.0666, 0.4853, 0.051], ["O", 0.7822, 0.7953, 0.9717], ["Al", 0.7446, 0.3222, 0.9408], ["Al", 0.0826, 0.9717, 0.8913], ["O", 0.2837, 0.5207, 0.7001], ["Al", 0.6667, 0.8704, 0.9018], ["Al", 0.171, 0.708, 0.4725], ["Al", 0.5103, 0.5836, 0.1802], ["O", 0.9391, 0.2763, 0.6817], ["Al", 0.0184, 0.3449, 0.0044], ["O", 0.9774, 0.2957, 0.3858], ["N", 0.7783, 0.1422, 0.3171], ["N", 0.2214, 0.9097, 0.2183], ["Al", 0.5087, 0.0185, 0.124], ["O", 0.424, 0.9434, 0.4588], ["N", 0.7761, 0.4463, 0.7326], ["O", 0.5547, 0.6386, 0.3164], ["O", 0.5884, 0.9211, 0.0237], ["Al", 0.3522, 0.4498, 0.8268], ["N", 0.8364, 0.6628, 0.3615], ["Al", 0.8365, 0.0829, 0.9205], ["Al", 0.84, 0.9976, 0.7225], ["Al", 0.5928, 0.7474, 0.6649], ["Al", 0.5509, 0.804, 0.1215], ["Al", 0.3878, 0.6356, 0.7194], ["Al", 0.6867, 0.7213, 0.3235], ["Al", 0.6139, 0.4243, 0.7794], ["O", 0.7548, 0.1058, 0.6537], ["O", 0.8868, 0.3955, 0.9391], ["Mg", 0.4338, 0.6286, 0.4385], ["Al", 0.1565, 0.0313, 0.3062], ["O", 0.0163, 0.7191, 0.1759], ["O", 0.8636, 0.8625, 0.6663], ["O", 0.3846, 0.3209, 0.1701], ["N", 0.8427, 0.0699, 0.0773], ["Mg", 0.5378, 0.31, 0.0876], ["Al", 0.7994, 0.6453, 0.9832], ["N", 0.4904, 0.5352, 0.7957], ["O", 0.8738, 0.8873, 0.2617], ["O", 0.1701, 0.7173, 0.6317], ["Mg", 0.9427, 0.7536, 0.7673], ["Al", 0.5767, 0.9364, 0.4805], ["Al", 0.7632, 0.8333, 0.5518], ["Al", 0.8754, 0.0164, 0.3382], ["O", 0.3558, 0.476, 0.4032], ["O", 0.1825, 0.3433, 0.5584], ["N", 0.4862, 0.6768, 0.0475], ["O", 0.7828, 0.2658, 0.5158], ["Al", 0.4325, 0.1072, 0.4589], ["O", 0.1623, 0.1569, 0.6986], ["O", 0.0857, 0.8336, 0.8234], ["Al", 0.0188, 0.1938, 0.7779], ["N", 0.4509, 0.7149, 0.6013], ["Al", 0.2201, 0.052, 0.5892], ["N", 0.5828, 0.0936, 0.5023], ["O", 0.1894, 0.135, 0.1841], ["Al", 0.3626, 0.0024, 0.7921], ["Mg", 0.0003, 0.3482, 0.545], ["O", 0.8258, 0.9846, 0.479], ["O", 0.6851, 0.5637, 0.9381], ["Al", 0.5947, 0.1218, 0.6639], ["N", 0.4762, 0.8967, 0.2202], ["Al", 0.9682, 0.6283, 0.4974], ["O", 0.0328, 0.7567, 0.4276], ["N", 0.7135, 0.6817, 0.5933], ["Al", 0.2126, 0.8085, 0.7469], ["N", 0.1169, 0.5544, 0.4974], ["O", 0.6699, 0.84, 0.4146], ["Al", 0.7389, 0.1175, 0.4883], ["Mg", 0.1334, 0.5818, 0.9267], ["O", 0.2006, 0.7111, 0.042], ["N", 0.5839, 0.3343, 0.9199], ["O", 0.9185, 0.6285, 0.8895], ["O", 0.2922, 0.517, 0.9475], ["N", 0.2443, 0.0346, 0.899], ["O", 0.5909, 0.7627, 0.823], ["O", 0.5914, 0.1444, 0.1371], ["O", 0.6873, 0.7636, 0.177], ["Al", 0.9853, 0.5705, 0.1431], ["Al", 0.2141, 0.4412, 0.4478], ["O", 0.8839, 0.4877, 0.5021], ["Al", 0.1272, 0.8208, 0.1211], ["Al", 0.1395, 0.5624, 0.6603], ["O", 0.3564, 0.5584, 0.1822], ["Al", 0.3491, 0.8657, 0.3042], ["O", 0.7453, 0.9828, 0.8451], ["O", 0.1904, 0.3797, 0.3032], ["N", 0.4936, 0.0802, 0.7813], ["Al", 0.7986, 0.5589, 0.6232], ["O", 0.772, 0.4041, 0.3004], ["O", 0.6274, 0.8933, 0.6199], ["Al", 0.9131, 0.4889, 0.8186], ["N", 0.0758, 0.9641, 0.05], ["Al", 0.9412, 0.7632, 0.3044], ["O", 0.1686, 0.0242, 0.4547]]}, "structure_after_r2scan": {"lattice_angstrom": [[11.473, -0.067, -0.031], [-0.067, 11.657, 0.013], [-0.031, 0.013, 11.594]], "sites_fractional": [["O", 0.3797, 0.0802, 0.0917], ["Mg", 0.8193, 0.8923, 0.1128], ["O", 0.8004, 0.2108, 0.8541], ["O", 0.7494, 0.3036, 0.0955], ["Al", 0.503, 0.2357, 0.8171], ["N", 0.5992, 0.2838, 0.692], ["Al", 0.0184, 0.1035, 0.1285], ["N", 0.29, 0.9238, 0.6712], ["Al", 0.3207, 0.1785, 0.1922], ["O", 0.3108, 0.7196, 0.8211], ["N", 0.0874, 0.2522, 0.907], ["Al", 0.7717, 0.2807, 0.6748], ["O", 0.3316, 0.1498, 0.5669], ["N", 0.308, 0.7505, 0.413], ["Al", 0.7398, 0.4438, 0.1524], ["Al", 0.0467, 0.3513, 0.2664], ["N", 0.9608, 0.0482, 0.8141], ["O", 0.0273, 0.074, 0.2845], ["O", 0.0021, 0.2759, 0.1421], ["Al", 0.7501, 0.1585, 0.1619], ["O", 0.9896, 0.495, 0.2724], ["Al", 0.3553, 0.8299, 0.5499], ["N", 0.3391, 0.2895, 0.7991], ["Al", 0.3342, 0.425, 0.2625], ["O", 0.3166, 0.1187, 0.3321], ["O", 0.8348, 0.5633, 0.115], ["Al", 0.8255, 0.2844, 0.3735], ["Al", 0.2229, 0.1911, 0.8654], ["Al", 0.3304, 0.6257, 0.0464], ["O", 0.5908, 0.458, 0.1546], ["O", 0.0646, 0.504, 0.781], ["Al", 0.5555, 0.6324, 0.9078], ["O", 0.9387, 0.6364, 0.6473], ["Al", 0.2335, 0.015, 0.0662], ["Al", 0.8581, 0.5165, 0.3526], ["Al", 0.2707, 0.261, 0.6518], ["O", 0.068, 0.4898, 0.0505], ["O", 0.7877, 0.7994, 0.9701], ["Al", 0.7474, 0.3187, 0.9396], ["Al", 0.0806, 0.9673, 0.8887], ["O", 0.2832, 0.5165, 0.7004], ["Al", 0.6678, 0.872, 0.9033], ["Al", 0.1741, 0.7002, 0.4712], ["Al", 0.5135, 0.5803, 0.1793], ["O", 0.9359, 0.2757, 0.6766], ["Al", 0.0192, 0.349, 0.0056], ["O", 0.9764, 0.3036, 0.3897], ["N", 0.7859, 0.1449, 0.317], ["N", 0.2222, 0.913, 0.2222], ["Al", 0.513, 0.0148, 0.1245], ["O", 0.4158, 0.9402, 0.4541], ["N", 0.7738, 0.4481, 0.7314], ["O", 0.5599, 0.6384, 0.3134], ["O", 0.5839, 0.9194, 0.021], ["Al", 0.35, 0.4472, 0.8288], ["N", 0.838, 0.6677, 0.3636], ["Al", 0.8408, 0.0822, 0.9215], ["Al", 0.8334, 0.0018, 0.7202], ["Al", 0.5904, 0.7521, 0.6652], ["Al", 0.556, 0.8035, 0.123], ["Al", 0.3862, 0.6326, 0.7212], ["Al", 0.6908, 0.7255, 0.3212], ["Al", 0.6121, 0.4244, 0.7797], ["O", 0.7468, 0.1085, 0.6487], ["O", 0.886, 0.3989, 0.9394], ["Mg", 0.4412, 0.6267, 0.4409], ["Al", 0.1702, 0.0276, 0.3241], ["O", 0.0159, 0.7212, 0.1773], ["O", 0.8576, 0.8666, 0.6664], ["O", 0.3931, 0.3091, 0.1872], ["N", 0.8557, 0.0725, 0.0783], ["Mg", 0.5439, 0.3031, 0.0904], ["Al", 0.8018, 0.6494, 0.9853], ["N", 0.4898, 0.5338, 0.7981], ["O", 0.8879, 0.8953, 0.2668], ["O", 0.1756, 0.7141, 0.6295], ["Mg", 0.9358, 0.7564, 0.7669], ["Al", 0.5724, 0.9382, 0.4724], ["Al", 0.7604, 0.8362, 0.549], ["Al", 0.8901, 0.025, 0.3418], ["O", 0.361, 0.4731, 0.4081], ["O", 0.1838, 0.3402, 0.5594], ["N", 0.488, 0.6757, 0.0497], ["O", 0.7729, 0.2689, 0.5121], ["Al", 0.4149, 0.0996, 0.4511], ["O", 0.1603, 0.155, 0.7031], ["O", 0.0837, 0.8314, 0.8191], ["Al", 0.0102, 0.196, 0.7798], ["N", 0.4481, 0.714, 0.6037], ["Al", 0.2132, 0.0455, 0.5993], ["N", 0.5724, 0.0967, 0.4899], ["O", 0.1809, 0.1433, 0.1393], ["Al", 0.3639, 0.0012, 0.7937], ["Mg", 0.0013, 0.357, 0.547], ["O", 0.827, 0.9904, 0.4783], ["O", 0.6863, 0.5684, 0.9393], ["Al", 0.5866, 0.1263, 0.6554], ["N", 0.482, 0.8946, 0.2237], ["Al", 0.9664, 0.6303, 0.4988], ["O", 0.0377, 0.7544, 0.43], ["N", 0.7098, 0.6854, 0.593], ["Al", 0.2127, 0.8045, 0.7471], ["N", 0.1147, 0.5494, 0.4994], ["O", 0.6696, 0.8428, 0.4115], ["Al", 0.7353, 0.1192, 0.4813], ["Mg", 0.1333, 0.5872, 0.9254], ["O", 0.2039, 0.7097, 0.0485], ["N", 0.5861, 0.3308, 0.9193], ["O", 0.9203, 0.6312, 0.8906], ["O", 0.2907, 0.5145, 0.9493], ["N", 0.2439, 0.0336, 0.8975], ["O", 0.5905, 0.7647, 0.8235], ["O", 0.5987, 0.139, 0.1397], ["O", 0.697, 0.7703, 0.1755], ["Al", 0.9889, 0.5734, 0.1441], ["Al", 0.2165, 0.4395, 0.4514], ["O", 0.8783, 0.4921, 0.5022], ["Al", 0.1293, 0.8212, 0.1233], ["Al", 0.14, 0.5613, 0.6612], ["O", 0.3593, 0.5494, 0.1829], ["Al", 0.3514, 0.8601, 0.3027], ["O", 0.7424, 0.9867, 0.846], ["O", 0.1924, 0.3787, 0.3057], ["N", 0.4937, 0.0817, 0.778], ["Al", 0.7937, 0.5624, 0.6225], ["O", 0.772, 0.4074, 0.2984], ["O", 0.6215, 0.8966, 0.6133], ["Al", 0.9106, 0.4926, 0.8195], ["N", 0.0757, 0.9547, 0.0471], ["Al", 0.9464, 0.7672, 0.3075], ["O", 0.1557, 0.0033, 0.4711]]}, "run_times": ["r²SCAN and HSE06 on the channel's crystal in our DFT code (4 atoms): 11 s on 16 vCPUs (Intel Xeon).", "melt, quench and vibrations of the glass with PET-MAD, 6 runs (131 atoms): 2,316 to 3,597 s each on 4 vCPUs (AMD EPYC).", "r²SCAN relaxation of the glass in our DFT code, 6 runs (131 atoms): 83 to 249 s each on 16 vCPUs (AMD EPYC, Intel Xeon).", "levels of the glass in our DFT code, once with HSE06 and twice with dielectric-dependent PBE0, 6 runs (131 atoms): 194 to 344 s each on 16 vCPUs (AMD EPYC, Intel Xeon).", "melt and quench of the insulator on the channel with PET-MAD, 10 runs (314 atoms): 769 to 3,253 s each on 16 vCPUs (AMD EPYC, Intel Xeon).", "r²SCAN relaxation of the stack in our DFT code, 10 runs (404 atoms): 302 to 786 s each on 16 vCPUs (AMD EPYC, Intel Xeon)."]}